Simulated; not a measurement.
{"formula": "CsTlThTe3", "space_group": "P2_1/m", "property": "Bader charges", "method": {"name": "r²SCAN+rVV10, with Bader's analysis of the density", "program": "our DFT code", "known_error": "In our tests on over 100 crystals, our DFT code's and VASP's mean charges of an element differed by 0.01 e in the median, and by about 0.3 e at most, in perchlorates, where our DFT code's match a calculation with all the electrons."}, "notes": ["Sites are numbered by element in the order of the structure's list, and are given only where an element's atoms differ by 0.05 e or more.", "A Bader charge is not an oxidation state: in a salt it's usually smaller, and in an alloy it also counts how the atoms share the space.", "Our own script averages the atoms' charges, and gives any maximum of the density on a bond between two like atoms of a non-metal or metalloid to those atoms.", "The values leave out spin–orbit coupling.", "The remaining notes are on the crystal's structure and ground state.", "Without spin–orbit coupling, a narrow gap in r²SCAN+rVV10 of a compound of Sb, Te, Hg or Tl can be too wide as well as too narrow."], "values": {"mean_charges_e": {"Cs": 0.79, "Tl": 0.22, "Th": 2.03, "Te": -1.01}, "charges_of_unlike_sites_e": {"Te1": -1.05, "Te2": -1.13, "Te3": -0.86}, "mean_basin_volumes_Å3": {"Cs": 40.2, "Tl": 32.3, "Th": 24.3, "Te": 50.3}}, "structure": {"cell": {"a": 10.139, "b": 4.569, "c": 10.787, "beta": 97.31}, "sites": [["Cs", "2e", 0.1745, 0.25, 0.2577], ["Tl", "2e", 0.1004, 0.25, 0.5941], ["Th", "2e", 0.651, 0.25, 0.1491], ["Te", "2e", 0.1435, 0.25, 0.8876], ["Te", "2e", 0.5648, 0.25, 0.8521], ["Te", "2e", 0.691, 0.25, 0.4316]], "relaxed_in": "r²SCAN+rVV10", "starting_structure": "a calculated one from the Alexandria database"}, "ground_state": {"method": "r²SCAN+rVV10", "program": "our DFT code", "energy_above_hull_meV_per_atom": 30, "magnetic_order": "none"}, "run_times": {"this_property": ["Our DFT code, r²SCAN+rVV10 single point with Bader charges (12 atoms, 80 k-points): 31 s on 16 vCPUs (Intel Xeon)."]}}